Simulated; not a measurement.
{"material": "amorphous SiO₂/largely crystalline HfO₂ with an oxide layer of 75% W and 25% Ge", "family": "dipole layers between amorphous silica and largely crystalline hafnia", "design": {"dopant": "W", "codopant": "Ge", "share": 25}, "added_cations_1e14_per_cm2": {"Ge": 1.81, "W": 5.44}, "method": "Learned potentials made this structure. NEP89 quenched the two films, and PET-MAD relaxed them, and then, with every mass set to 25 u, melted the middle of the stack at 5000 K, held it at 3200 K for 4.5 ps, cooled it to 1400 K in 9 ps and then to 100 K, and relaxed it. r²SCAN at 500 eV (PAW, Γ point, dipole correction) then relaxed it for up to 12 steps, towards 0.12 eV/Å. Atoms tagged 0 stayed where the potentials put them, and those tagged 2 moved as one body. The undoped stacks' and crystalline oxides' values were calculated beforehand in the DFT code, with the same PAW files. A threshold shift is the vacuum step of a blank, which is the same stack with a layer of HfO₂, less this stack's.", "check_against_measurements": "This method missed its check: for six elements, differences between mean shifts were 0.32 V off, where 0.25 was allowed and predicting no change gives 0.44. That supports a large change's direction, and not its size. The other quantities are unchecked. No measured shift was compared for Ge. No measured shift was compared for W.", "limits": "There is no silicon channel, gate metal or fixed charge, and the layer was put at the interface by hand. The potentials have no explicit long-range electrostatics. PET-MAD's energies favour large dipoles more than r²SCAN's do, so it probably exaggerates differences between layers. The slab's free faces can set its gap. The melt's height is fixed by an assumed volume for each oxide, which the added thickness mostly repeats.", "note": "This is one small glass. Its step scatters from glass to glass by 0.6 to 1.2 V, depending on the layer, so only the mean of many is a prediction. A state's shares are as the DFT code divides it among the atoms, and another division would give other shares.", "zero_of_the_shifts": "The blank only adds HfO₂ to HfO₂, which should shift nothing, yet its vacuum step lies 0.26 ± 0.05 V from that of the stack with no layer, for an unknown cause. So the zero of these shifts is unsure by about that much, and those from the blank were mostly more negative than the measured ones.", "threshold_shift_of_all_cells_V": {"mean": -0.291, "standard_error": 0.09, "cells": 120, "mean_from_the_stack_with_no_layer": -0.028}, "r2SCAN": {"vacuum_step_hafnia_less_silica_eV": 0.483, "slab_gap_eV": 2.121, "highest_filled_state_shares": {"O": 0.95, "Si": 0.0, "Hf": 0.04, "W": 0.01, "Ge": 0.0}, "lowest_empty_state_shares": {"O": 0.41, "Si": 0.03, "Hf": 0.0, "W": 0.56, "Ge": 0.0}, "threshold_shift_V": -2.143, "largest_force_left_eV_per_angstrom": 0.071, "dopants": {"Ge": {"effective_coordination_number": 4.44, "oxygen_bond_angstrom": 1.786, "share_of_its_oxygens_on_Si": 0.22, "share_of_its_oxygens_on_Hf": 0.56}, "W": {"effective_coordination_number": 4.44, "oxygen_bond_angstrom": 1.835, "share_of_its_oxygens_on_Si": 0.08, "share_of_its_oxygens_on_Hf": 0.68}}, "Si_O_Si_bridges": 44, "oxygens_on_one_Si": 7, "O_O_bonds": 0}, "structure_from_the_learned_potentials": {"cell_angstrom": [10.5, 10.5, 30.0], "elements": "O O O O O O Si O O O O Si O Si O O O O O O Si Si O O O Si O O Si Si O O Si O O O Si Si O O O Si O Si O Si O O O O O Si Si Si O O Si Si O Si O Si O Si O O O Si O O O Si O Hf Hf O O Hf O Hf Hf O O Hf O O Hf O O O O O Hf Hf Hf O O O O O O Hf O Hf O O O Hf O Hf O Hf Hf Hf O O Hf O O O O O O Hf O O O O O O O O Hf O O O Hf Hf O O Hf Hf O O W O O W O Ge O Ge O O O O O O W O O W O W O O W O O O O O O O", "tags": "011100101001001010101011100101000010110010110100011001110010010011011101122211221122222221111111222122221222111221111121211112221121122121222111111111111111111111111111111111", "positions_angstrom": [[5.513, 0.102, 5.405], [9.724, 0.735, 9.809], [0.288, 6.847, 11.797], [8.251, 6.983, 12.033], [1.048, 9.253, 6.169], [4.401, 6.578, 8.293], [4.326, 3.586, 9.541], [0.268, 1.223, 5.364], [8.416, 0.481, 12.227], [9.171, 1.807, 7.35], [7.974, 6.078, 5.236], [5.957, 1.433, 11.008], [6.774, 4.021, 6.214], [9.333, 6.546, 7.978], [0.412, 0.228, 12.265], [2.059, 8.61, 8.482], [0.529, 6.021, 14.282], [5.366, 3.629, 8.296], [9.354, 6.609, 9.594], [2.837, 3.448, 8.856], [5.199, 7.638, 9.196], [8.251, 4.642, 6.014], [4.127, 4.836, 10.646], [1.46, 8.435, 13.457], [2.21, 8.657, 17.407], [6.03, 10.327, 8.419], [4.247, 4.987, 6.251], [6.394, 0.306, 9.902], [10.263, 1.562, 8.503], [2.623, 8.271, 9.92], [8.074, 7.434, 7.423], [4.642, 2.486, 5.997], [9.298, 1.867, 5.73], [9.106, 3.44, 5.292], [2.925, 0.117, 12.946], [2.879, 0.58, 5.904], [9.542, 10.462, 11.207], [2.701, 5.549, 11.092], [4.71, 0.629, 7.879], [7.489, 8.835, 5.309], [9.776, 2.624, 12.234], [4.408, 0.924, 6.289], [2.35, 6.714, 10.058], [0.738, 1.967, 12.49], [7.22, 0.104, 7.366], [8.225, 2.119, 12.528], [5.75, 8.758, 8.182], [9.016, 5.047, 7.404], [2.831, 7.26, 6.348], [1.672, 2.116, 11.148], [1.859, 9.202, 10.958], [1.318, 0.357, 6.284], [1.547, 7.996, 7.075], [1.575, 3.235, 9.936], [6.518, 4.856, 12.729], [1.469, 4.543, 10.859], [7.268, 7.373, 5.99], [4.265, 6.544, 6.671], [4.81, 9.541, 14.674], [5.257, 3.793, 6.683], [1.049, 0.831, 7.821], [9.497, 7.317, 11.028], [5.643, 7.14, 6.029], [7.098, 10.354, 5.754], [4.723, 2.313, 10.448], [6.232, 6.766, 10.102], [0.276, 7.023, 7.358], [1.761, 9.67, 12.48], [7.665, 2.63, 13.922], [0.256, 2.994, 9.065], [8.124, 0.929, 5.092], [1.216, 6.827, 13.134], [2.382, 2.004, 20.609], [0.463, 1.886, 24.477], [0.463, 7.141, 24.475], [5.716, 3.04, 24.899], [9.207, 7.183, 21.134], [2.555, 2.135, 15.551], [9.217, 8.291, 24.9], [9.214, 9.726, 23.372], [5.638, 8.76, 19.655], [5.691, 7.297, 21.083], [2.208, 8.289, 24.902], [7.463, 7.143, 24.48], [7.462, 0.637, 22.891], [3.962, 0.637, 22.889], [2.213, 4.475, 23.379], [5.714, 8.29, 24.908], [9.214, 5.849, 24.849], [10.197, 7.731, 16.587], [7.444, 2.816, 19.4], [7.542, 7.896, 19.479], [0.56, 6.194, 20.83], [10.182, 5.808, 16.114], [4.103, 0.92, 20.782], [2.206, 10.03, 21.249], [7.466, 3.363, 23.084], [3.963, 5.888, 22.894], [0.466, 5.88, 22.896], [6.374, 3.511, 16.785], [0.465, 3.354, 23.086], [3.962, 7.139, 24.48], [5.71, 0.599, 24.846], [2.212, 9.724, 23.37], [3.008, 0.191, 16.083], [0.463, 8.604, 23.077], [2.216, 5.847, 24.85], [5.715, 4.48, 23.374], [5.202, 5.38, 14.962], [2.397, 8.732, 19.62], [4.339, 1.913, 14.583], [5.713, 9.728, 23.376], [9.217, 4.478, 23.378], [4.027, 6.001, 20.824], [5.787, 2.018, 21.379], [9.097, 4.726, 21.0], [6.882, 4.281, 14.885], [5.438, 9.854, 21.319], [2.211, 3.036, 24.907], [1.261, 2.125, 13.966], [3.964, 3.362, 23.089], [9.161, 1.904, 21.142], [2.201, 4.739, 21.259], [2.13, 3.509, 19.266], [6.705, 5.178, 19.021], [9.212, 0.596, 24.844], [3.964, 8.611, 23.091], [0.462, 0.63, 22.892], [5.754, 4.83, 21.355], [7.184, 0.134, 19.745], [7.462, 5.889, 22.896], [0.266, 10.497, 16.196], [9.378, 3.741, 19.226], [9.214, 3.038, 24.904], [5.711, 5.848, 24.848], [4.942, 2.24, 18.947], [7.464, 1.893, 24.473], [0.546, 0.84, 20.677], [7.462, 8.611, 23.089], [2.212, 0.594, 24.842], [3.962, 1.889, 24.475], [7.33, 6.137, 20.821], [9.551, 9.844, 21.081], [0.671, 4.93, 19.27], [7.412, 1.513, 20.776], [3.974, 10.083, 19.316], [7.19, 2.459, 11.3], [5.62, 3.819, 18.422], [2.636, 6.158, 12.594], [4.505, 0.453, 13.689], [3.492, 7.363, 15.459], [9.192, 8.542, 19.918], [9.412, 4.518, 17.444], [1.055, 10.281, 18.971], [5.571, 0.607, 12.335], [2.368, 2.831, 17.381], [0.28, 2.363, 19.27], [4.039, 7.485, 19.296], [6.518, 6.424, 11.932], [1.8, 5.675, 16.591], [9.207, 9.543, 18.34], [3.499, 5.466, 15.849], [4.21, 8.476, 10.169], [0.267, 9.297, 17.413], [5.553, 7.48, 12.828], [2.265, 7.26, 21.038], [3.79, 9.042, 16.218], [0.363, 7.829, 19.382], [3.991, 4.464, 19.471], [8.389, 5.413, 15.151], [4.374, 4.904, 17.285], [9.45, 8.917, 10.867], [5.115, 8.93, 17.333], [2.923, 4.075, 14.886]]}, "structure_after_r2SCAN": {"cell_angstrom": [10.5, 10.5, 30.0], "elements": "O O O O O O Si O O O O Si O Si O O O O O O Si Si O O O Si O O Si Si O O Si O O O Si Si O O O Si O Si O Si O O O O O Si Si Si O O Si Si O Si O Si O Si O O O Si O O O Si O Hf Hf O O Hf O Hf Hf O O Hf O O Hf O O O O O Hf Hf Hf O O O O O O Hf O Hf O O O Hf O Hf O Hf Hf Hf O O Hf O O O O O O Hf O O O O O O O O Hf O O O Hf Hf O O Hf Hf O O W O O W O Ge O Ge O O O O O O W O O W O W O O W O O O O O O O", "tags": "011100101001001010101011100101000010110010110100011001110010010011011101122211221122222221111111222122221222111221111121211112221121122121222111111111111111111111111111111111", "positions_angstrom": [[5.513, 0.102, 5.405], [9.721, 0.728, 9.786], [0.309, 6.827, 11.744], [8.266, 7.072, 12.034], [1.048, 9.253, 6.169], [4.401, 6.578, 8.293], [4.329, 3.571, 9.54], [0.268, 1.223, 5.364], [8.438, 0.425, 12.197], [9.171, 1.807, 7.35], [7.974, 6.078, 5.236], [5.972, 1.416, 10.988], [6.774, 4.021, 6.214], [9.333, 6.546, 7.978], [0.438, 0.187, 12.224], [2.059, 8.61, 8.482], [0.562, 5.878, 14.162], [5.366, 3.629, 8.296], [9.337, 6.582, 9.588], [2.837, 3.448, 8.856], [5.214, 7.628, 9.193], [8.251, 4.642, 6.014], [4.153, 4.828, 10.626], [1.424, 8.394, 13.463], [2.292, 8.618, 17.218], [6.03, 10.327, 8.419], [4.247, 4.987, 6.251], [6.415, 0.291, 9.885], [10.263, 1.562, 8.503], [2.624, 8.22, 9.914], [8.074, 7.434, 7.423], [4.642, 2.486, 5.997], [9.298, 1.867, 5.73], [9.106, 3.44, 5.292], [2.941, 0.072, 12.939], [2.879, 0.58, 5.904], [9.57, 10.434, 11.178], [2.722, 5.531, 11.068], [4.71, 0.629, 7.879], [7.489, 8.835, 5.309], [9.803, 2.565, 12.145], [4.408, 0.924, 6.289], [2.351, 6.654, 9.988], [0.764, 1.925, 12.436], [7.22, 0.104, 7.366], [8.261, 2.066, 12.477], [5.75, 8.758, 8.182], [9.016, 5.047, 7.404], [2.831, 7.26, 6.348], [1.69, 2.055, 11.084], [1.877, 9.124, 10.979], [1.318, 0.357, 6.284], [1.547, 7.996, 7.075], [1.581, 3.215, 9.927], [6.638, 4.8, 12.57], [1.503, 4.498, 10.887], [7.268, 7.373, 5.99], [4.265, 6.544, 6.671], [4.903, 9.458, 14.538], [5.257, 3.793, 6.683], [1.049, 0.831, 7.821], [9.51, 7.317, 11.011], [5.643, 7.14, 6.029], [7.098, 10.354, 5.754], [4.735, 2.295, 10.43], [6.274, 6.758, 10.06], [0.276, 7.023, 7.358], [1.775, 9.624, 12.492], [7.718, 2.576, 13.867], [0.258, 2.999, 9.052], [8.124, 0.929, 5.092], [1.225, 6.792, 13.09], [2.457, 1.987, 20.418], [0.54, 1.866, 24.251], [0.541, 7.121, 24.249], [5.793, 3.019, 24.672], [9.275, 7.191, 20.93], [2.636, 2.083, 15.446], [9.294, 8.271, 24.674], [9.292, 9.706, 23.145], [5.715, 8.735, 19.438], [5.774, 7.278, 20.863], [2.286, 8.269, 24.675], [7.54, 7.122, 24.254], [7.54, 0.617, 22.664], [4.04, 0.617, 22.662], [2.291, 4.455, 23.152], [5.791, 8.27, 24.682], [9.291, 5.828, 24.623], [10.284, 7.674, 16.42], [7.448, 2.83, 19.263], [7.624, 7.892, 19.251], [0.611, 6.182, 20.616], [10.25, 5.735, 16.015], [4.181, 0.902, 20.55], [2.278, 10.011, 21.025], [7.544, 3.343, 22.858], [4.041, 5.868, 22.667], [0.544, 5.86, 22.67], [6.484, 3.43, 16.682], [0.542, 3.334, 22.86], [4.04, 7.119, 24.254], [5.788, 0.579, 24.619], [2.29, 9.704, 23.144], [3.15, 0.153, 15.954], [0.541, 8.584, 22.851], [2.293, 5.827, 24.624], [5.792, 4.46, 23.148], [5.284, 5.296, 14.785], [2.468, 8.704, 19.428], [4.438, 1.9, 14.485], [5.79, 9.707, 23.15], [9.294, 4.457, 23.151], [4.109, 5.987, 20.606], [5.857, 1.996, 21.21], [9.178, 4.722, 20.802], [6.962, 4.241, 14.827], [5.528, 9.848, 21.087], [2.289, 3.016, 24.68], [1.284, 2.1, 13.897], [4.041, 3.342, 22.863], [9.23, 1.925, 20.895], [2.267, 4.718, 21.019], [2.191, 3.516, 19.117], [6.799, 5.194, 18.802], [9.29, 0.576, 24.618], [4.042, 8.59, 22.865], [0.54, 0.61, 22.666], [5.84, 4.801, 21.119], [7.261, 0.142, 19.51], [7.54, 5.869, 22.67], [0.361, 10.435, 15.957], [9.438, 3.67, 19.067], [9.291, 3.018, 24.677], [5.789, 5.828, 24.622], [4.991, 2.179, 18.803], [7.541, 1.873, 24.247], [0.629, 0.825, 20.462], [7.54, 8.591, 22.863], [2.289, 0.574, 24.616], [4.04, 1.869, 24.248], [7.416, 6.127, 20.604], [9.606, 9.852, 20.845], [0.696, 4.911, 19.061], [7.469, 1.454, 20.629], [4.036, 10.047, 19.095], [7.228, 2.41, 11.25], [5.743, 3.752, 18.321], [2.671, 6.197, 12.538], [4.553, 0.407, 13.654], [3.632, 7.3, 15.351], [9.262, 8.536, 19.696], [9.475, 4.376, 17.248], [1.127, 10.254, 18.75], [5.586, 0.551, 12.274], [2.444, 2.804, 17.226], [0.377, 2.338, 19.07], [4.108, 7.453, 19.088], [6.568, 6.405, 11.889], [1.888, 5.63, 16.444], [9.276, 9.535, 18.099], [3.585, 5.385, 15.703], [4.209, 8.434, 10.169], [0.341, 9.265, 17.21], [5.514, 7.357, 12.797], [2.326, 7.234, 20.827], [3.892, 8.979, 16.107], [0.423, 7.82, 19.166], [4.079, 4.434, 19.28], [8.439, 5.42, 15.036], [4.47, 4.79, 17.106], [9.51, 8.905, 10.774], [5.259, 8.874, 17.172], [2.982, 4.014, 14.732]]}, "run_times": ["melt and quench of 2 cells with the learned potential PET-MAD, 64 runs (174 atoms): 2,269 to 6,109 s each on 4 vCPUs (AMD EPYC, Intel Xeon).", "r²SCAN relaxation, 127 runs (174 atoms): 127 to 1,361 s each on 16 vCPUs (AMD EPYC, Intel Xeon).", "HSE06 single point, 4 runs (174 atoms): 421 to 807 s each on 16 vCPUs (AMD EPYC, Intel Xeon)."]}